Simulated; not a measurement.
{"formula": "CaSnO3", "space_group": "Pnma", "property": "spin–orbit splittings at the band edges", "method": {"name": "r²SCAN with spin–orbit coupling", "program": "dft", "known_error": "In our tests on 11 semiconductors with no atom heavier than tellurium, r²SCAN's split-off energies were typically 5% under the measured ones (in Carrier and Wei, arXiv:cond-mat/0403409), while its gaps are usually too narrow, and its spin splittings have had only one test against measurement (Sakano et al., arXiv:1205.3005)."}, "notes": ["The bands, and so the gap, were made self-consistent with spin–orbit coupling, with no atom moved.", "The crystal has an inversion, which with time reversal keeps every level twofold, so no band's spins are split.", "Coordinates of k are in the reciprocal axes of the conventional cell.", "The remaining notes are on the crystal's structure and ground state.", "The gap in r²SCAN is typically 20 to 30% too narrow, by our tests."], "values": {"r²SCAN_gap_without_the_coupling_eV": 3.25, "r²SCAN_gap_with_the_coupling_eV": 3.25, "valence_top_at": "zone-boundary point k = (0.5, 0, 0.5)", "conduction_bottom_at": "Γ", "valence_spin_splitting_meV": 0, "valence_spin_splitting_coefficient_α_eV_Å": 0, "conduction_spin_splitting_meV": 0, "conduction_spin_splitting_coefficient_α_eV_Å": 0}, "measured": ["Measured: band gap 4.4 eV (orthorhombic perovskite).", "Measured: optical gap 4.44 eV (at an unstated temperature)."], "structure": {"cell": {"a": 5.684, "b": 7.894, "c": 5.513}, "sites": [["Ca", "4c", 0.0533, 0.25, 0.4859], ["Sn", "4a", 0, 0, 0], ["O", "4c", 0.4615, 0.25, 0.6034], ["O", "8d", 0.2012, 0.5542, 0.6978]], "relaxed_in": "r²SCAN", "starting_structure": "a measured one from the Crystallography Open Database"}, "ground_state": {"method": "r²SCAN", "program": "dft", "energy_above_hull_meV_per_atom": 0, "magnetic_order": "none"}, "notes_on_the_results": {"notes": ["Without the coupling, neither edge is a threefold level that lies clear of the other bands, so no split-off energy is given."]}, "run_times": {"this_property": ["r²SCAN+SOC single point with band energies (20 atoms, 36 k-points, with a search for the band edges): 5.7 min on 16 vCPUs (AMD EPYC)."]}}